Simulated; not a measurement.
{"formula": "TiOs", "space_group": "Pm-3m", "property": "relaxed structure and ground state", "method": {"name": "rVV10", "program": "VASP 6.6.1", "in_general": "The crystal is relaxed with density functional theory in VASP, a plane-wave PAW code, using rVV10, a nonlocal van der Waals functional, with spin. DFT starts from a learned potential's guess (PET-MAD or PET-OMat) where that lies near the starting structure, and from the starting structure too where the guess goes far. A few collinear magnetic orders are tried wherever a moment survives, and the relaxation keeps the starting symmetry unless such an order lowers it. All this is at 0 K, for perfectly ordered crystals, without zero-point energy, spin–orbit coupling or a Hubbard U. VASP gives the energies, forces and stresses, and our own optimiser moves the atoms and the cell, with the stress corrected for the finite cutoff."}, "structure": {"cell": {"a": 3.115}, "sites": [["Ti", "1a", 0, 0, 0], ["Os", "1b", 0.5, 0.5, 0.5]], "relaxed_in": "rVV10", "starting_structure": "a measured one from the Crystallography Open Database", "before_relaxation": {"space_group": "Pm-3m", "cell": {"a": 3.08}, "sites": [["Ti", "1a", 0, 0, 0], ["Os", "1b", 0.5, 0.5, 0.5]]}}, "values": {"volume_Å3_per_atom": 15.11, "density_g_per_cm3": 13.08, "formation_energy_eV_per_atom": -0.714, "band_gap_eV": 0.0, "magnetic_order": "none"}, "measured": ["Measured at an unlisted temperature: a = 3.080 Å (Russian Metallurgy, page 147, 1971; COD 1537945). The relaxed volume is 3.5% larger."], "notes_on_the_results": {"notes": ["Relaxed TiOs: space group Pm-3m, 2 atoms in the primitive cell, 15.11 Å³ per atom, 13.08 g/cm³", "Neighbours: Ti has 8 Os at 2.70 Å and 6 Ti at 3.11 Å. Os has 8 Ti at 2.70 Å and 6 Os at 3.11 Å.", "Formation energy: −0.714 eV per atom, from hcp Ti (space group P6_3/mmc) and hcp Os (space group P6_3/mmc).", "Magnetism: no moments. No lower state came from starting with parallel spins.", "Band gap (rVV10): none, so it is a metal. Its electrons could fill whole bands, but these overlap the next by at least 1.30 eV. The density of states at the Fermi level, averaged over about 0.1 eV, is 0.20 per eV per atom."]}, "run_times": {"this_calculation": ["VASP, rVV10 single point, 3 runs (2 atoms, light settings): from 16 s (1,372 k-points) to 25 s (1,372 k-points, spin-polarised) on 16 vCPUs, summing to 61 s.", "The learned potential PET-OMat, finite-difference Hessian to precondition DFT's relaxation, 2 runs (2 atoms): 9 to 10 s each on 4 vCPUs (Intel Xeon).", "VASP, rVV10 relaxation, 2 runs (2 atoms): 39 s (1,458 k-points, 2 steps) and 55 s (3,456 k-points, 3 steps) on 16 vCPUs (AMD EPYC).", "VASP, rVV10 single point with band energies (2 atoms, 1,458 k-points, bands at 140 k-points): 22 s on 16 vCPUs (AMD EPYC).", "Together these used 48 vCPU-minutes."]}}